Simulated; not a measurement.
{"formula": "CaRuSn2", "space_group": "Cmcm", "property": "relaxed structure and formation energy", "method": {"name": "r²SCAN", "program": "dft", "known_error": "On alloys and other crystals with few anions or none in our tests, it missed measured formation enthalpies by 0.05 eV per atom and volumes by 1.5% on average. Its competing phases and elements may have used any of our builds. Put on one zero, their energies agreed within 0.13 meV per atom in nine of ten, but about one magnetic run in fifty ended in another state."}, "notes": ["A learned potential took the relaxation's first steps, and DFT finished it. No distortion of lower symmetry was looked for, except any that an order of spins or orbitals brings, so the crystal may be unstable against one.", "The values with spin–orbit coupling rest on a further run, with no atom moved. All the others leave it out.", "The hull is built from a list of measured and predicted phases of these elements, in the same method. Most of those were relaxed by a learned potential and then loosely by DFT, which in a few left the potential's cell as it was.", "In our tests the cohesive energies of 22 transition metals missed by 0.4 eV per atom on average, and a compound carries its elements' errors in proportion.", "The states at the Fermi level are averaged over about 0.1 eV.", "The formation energy is relative to fcc Ca, hcp Ru and grey Sn.", "Our list of phases has no other structure of this formula, so none was compared.", "r²SCAN puts grey tin, the reference for Sn, about 0.1 eV per atom too far below white tin, the metal (against the real difference in Mehl et al., arXiv:2010.07168). So a metal's formation energy can be about 0.1 eV too high for each Sn atom, as our fit to measured intermetallics also finds, with a wide scatter. That changes its energy above the hull only where elemental Sn is a competing phase."], "values": {"formation_energy_eV_per_atom": -0.431, "energy_above_hull_meV_per_atom": 14, "cohesive_energy_eV_per_atom": 4.16, "band_gap_eV": 0.0, "states_at_fermi_level_per_eV_per_atom": 0.51, "unenhanced_sommerfeld_coefficient_mJ_per_K2_per_mol_of_atoms": 1.21, "density_g_per_cm3": 7.03, "volume_Å3_per_atom": 22.34, "magnetic_order": "none", "formation_energy_with_spin_orbit_eV_per_atom": -0.431, "band_gap_with_spin_orbit_eV": 0.0, "states_at_fermi_level_with_spin_orbit_per_eV_per_atom": 0.52, "dimensions_of_bonding": 3, "is_polar": false, "nearest_neighbours_Å": {"Ru–Sn": 2.73, "Ca–Ru": 3.02}, "neighbours": {"Ca": "3 Ru (1 at 3.02 and 2 at 3.26 Å) and 10 Sn (4 at 3.25, 2 at 3.50 and 4 at 3.52 Å)", "Ru": "6 Sn (2 at 2.73 and 4 at 2.74 Å) and 3 Ca (1 at 3.02 and 2 at 3.26 Å)", "Sn": "3 Ru (1 at 2.73 and 2 at 2.74 Å), 4 Sn (1 at 3.07, 2 at 3.18 and 1 at 3.32 Å) and 5 Ca (2 at 3.25, 1 at 3.50 and 2 at 3.52 Å)"}, "lowest_mixture_of_other_formulas": [{"formula": "CaRu4Sn6", "space_group": "I-42m", "share_of_atoms": 0.55, "formation_energy_eV_per_atom": -0.266, "structure_is_from": "OQMD"}, {"formula": "CaSn", "space_group": "Cmcm", "share_of_atoms": 0.4, "formation_energy_eV_per_atom": -0.75, "structure_is_from": "the Materials Project"}, {"formula": "Ru", "share_of_atoms": 0.05}], "energy_above_that_mixture_meV_per_atom": 14}, "structure": {"cell": {"a": 4.309, "b": 10.938, "c": 7.585}, "sites": [["Ca", "4c", 0, 0.0641, 0.25], ["Ru", "4c", 0, 0.7878, 0.25], ["Sn", "8f", 0, 0.3519, 0.0476]], "relaxed_in": "r²SCAN", "before_relaxation": {"source": "a calculated one from the Alexandria database", "space_group": "Cmcm", "cell": {"a": 4.308, "b": 10.94, "c": 7.705}, "sites": [["Ca", "4c", 0, 0.0645, 0.25], ["Ru", "4c", 0, 0.7871, 0.25], ["Sn", "8f", 0, 0.3531, 0.0465]]}}, "notes_on_the_results": {"notes": ["The relaxed crystal is itself among the listed phases, one from Alexandria.", "No lower state came from starting with parallel or opposed spins. The first, coarse run had moments, which died in the relaxation."]}, "run_times": {"relaxation_and_ground_state": ["The learned potential PET-MAD, first guess at the structure, which DFT may not use (8 atoms): 13 s on 4 vCPUs (Intel Xeon).", "r²SCAN single point, 7 runs (8 atoms): from 6 s (256 k-points, light settings) to 33 s (240 k-points, spin-polarised, light settings) on 4 vCPUs (AMD EPYC), summing to 2.2 min.", "r²SCAN single point, 4 runs (16 atoms, spin-polarised, light settings): from 11 s (120 k-points) to 17 s (128 k-points) on 16 vCPUs (AMD EPYC), summing to 54 s.", "r²SCAN relaxation, 2 runs (8 atoms, 240 k-points, spin-polarised, 6 steps): 16 to 19 s each on 16 vCPUs (AMD EPYC).", "r²SCAN single point with band energies (8 atoms, 240 k-points, bands at 244 k-points): 11 s on 16 vCPUs (AMD EPYC).", "r²SCAN single point with density of states (8 atoms, 108 k-points, 864-point k-mesh for the density of states): 11 s on 4 vCPUs (AMD EPYC).", "r²SCAN+SOC single point with density of states (8 atoms, 108 k-points, 864-point k-mesh for the density of states): 25 s on 16 vCPUs (AMD EPYC).", "Together these used 44 vCPU-minutes."]}}